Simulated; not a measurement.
{"formula": "KTh2Se6", "space_group": "Immm", "property": "Bader charges", "method": {"name": "r²SCAN+rVV10, with Bader's analysis of the density", "program": "our DFT code", "known_error": "In our tests on over 100 crystals, our DFT code's and VASP's mean charges of an element differed by 0.01 e in the median, and by about 0.3 e at most, in perchlorates, where our DFT code's match a calculation with all the electrons."}, "notes": ["Sites are numbered by element in the order of the structure's list, and are given only where an element's atoms differ by 0.05 e or more.", "A Bader charge is not an oxidation state: in a salt it's usually smaller, and in an alloy it also counts how the atoms share the space.", "Our own script averages the atoms' charges, and gives any maximum of the density on a bond between two like atoms of a non-metal or metalloid to those atoms.", "Electrons between the atoms, as in an electride, count as an atom's unless the density has a maximum there.", "The values leave out spin–orbit coupling."], "values": {"mean_charges_e": {"K": 0.83, "Th": 2.23, "Se": -0.88}, "charges_of_unlike_sites_e": {"Se1": -1.13, "Se2": -0.76}, "mean_basin_volumes_Å3": {"K": 21.2, "Th": 21.0, "Se": 31.6}}, "structure": {"cell": {"a": 4.214, "b": 5.564, "c": 21.825}, "sites": [["K", "2a", 0, 0, 0], ["Th", "4j", 0.5, 0, 0.3237], ["Se", "4i", 0, 0, 0.2275], ["Se", "8l", 0, 0.2456, 0.399]], "relaxed_in": "r²SCAN+rVV10", "starting_structure": "a calculated one from the Materials Project"}, "ground_state": {"method": "r²SCAN+rVV10", "program": "our DFT code", "energy_above_hull_meV_per_atom": 0, "magnetic_order": "none"}, "run_times": {"this_property": ["Our DFT code, r²SCAN+rVV10 single point with Bader charges (9 atoms, 392 k-points): 12 s on 16 vCPUs (AMD EPYC)."]}}